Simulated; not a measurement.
{"formula": "Cs2(HTe)(SeH)", "space_group": "Pm", "property": "band gap", "method": {"name": "HSE06, without phonons or spin–orbit coupling, but for the values that name the coupling", "program": "dft", "known_error": "In our tests on 150 semiconductors to which it gave 1 to 4 eV, HSE06 missed the measured gap by 0.3 eV on average, and was up to about 1 eV too narrow in ionic ones."}, "notes": ["The change that spin–orbit coupling makes to the gap is from HSE06 made self-consistent with it.", "In our tests on 16 gaps under 4 eV, HSE06 with the coupling was 0.2 eV narrower than measured on average, and it can be 1 eV narrower in an ionic crystal.", "Coordinates of k are in the reciprocal axes of the conventional cell."], "structure": {"cell": {"a": 4.905, "b": 5.877, "c": 7.659, "beta": 108.11}, "sites": [["Cs", "1a", 0, 0, 0], ["Cs", "1b", 0.4909, 0.5, 0.4994], ["H", "1a", 0.309, 0, 0.6617], ["H", "1b", 0.2288, 0.5, 0.8601], ["Te", "1a", 0.9916, 0, 0.4981], ["Se", "1b", 0.5071, 0.5, 0.0063]], "relaxed_in": "r²SCAN+rVV10", "starting_structure": "a calculated one from the Open Quantum Materials Database"}, "values": {"band_gap_eV": 3.42, "gap_type": "indirect", "valence_top_at": "Γ", "conduction_bottom_at": "zone-boundary point k = (0.5, 0.5, 0)", "least_direct_gap_eV": 3.46, "least_direct_gap_at": "Γ", "band_gap_with_spin_orbit_eV": 3.18, "least_direct_gap_with_spin_orbit_eV": 3.22}, "ground_state": {"method": "r²SCAN+rVV10", "program": "dft", "energy_above_hull_meV_per_atom": 61, "band_gap_eV": 2.78, "band_gap_with_spin_orbit_eV": 2.57, "magnetic_order": "none"}, "notes_on_the_results": {"notes": ["The remaining notes are on the crystal's structure and ground state.", "The crystal's relaxation began in space group P1 with 6 atoms in the primitive cell, and ended within 0.03 Å of the higher symmetry of space group Pm."]}, "run_times": {"this_property": ["HSE06 single point with band energies, 2 runs (6 atoms): 9 s (24 k-points, bands at 1 k-point) and 21 s (48 k-points, bands at 4 k-points) on 16 vCPUs (Intel Xeon).", "HSE06+SOC single point with band energies (6 atoms, 24 k-points, bands at 1 k-point): 59 s on 16 vCPUs (Intel Xeon).", "Together these used 24 vCPU-minutes."]}}